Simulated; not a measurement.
{"formula": "La2Zr3Ge4", "space_group": "P2_1/c", "property": "plasma frequency and Fermi velocity", "method": {"name": "r²SCAN", "program": "The DFT code and BoltzTraP2 26.3.1", "known_error": "In our tests on 28 metals, its plasma frequencies missed the measured ones by 13% in the median and were mostly too high, most of all in the magnets Fe and FeSn, at 1.7 and 2.6 times the measured."}, "notes": ["BoltzTraP2 interpolated the bands from 385 irreducible k-points. The sums over the Fermi surface are at 300 K, without spin–orbit coupling. The plasma frequency is Drude's, unscreened. All electrons are taken to have one mean free path λ, which isn't calculated. Correlations that make electrons heavier are left out.", "These are the figures of the magnetic order that is given, and can change much with that order."], "caution": "The crystal's structure or ground state is in some doubt; see the notes after the results.", "structure": {"cell": {"a": 7.602, "b": 7.606, "c": 7.445, "beta": 109.39}, "sites": [["La", "4e", 0.3132, 0.169, 0.4347], ["Zr", "2a", 0, 0, 0], ["Zr", "4e", 0.2434, 0.6697, 0.2492], ["Ge", "4e", 0.0045, 0.133, 0.6366], ["Ge", "4e", 0.4094, 0.5419, 0.6338]], "relaxed_in": "r²SCAN", "starting_structure": "a calculated one from the Alexandria database"}, "values": {"plasma_frequency_eV": 1.9, "rms_fermi_velocity_1e5_m_per_s": 2.28, "resistivity_times_mean_free_path_1e-16_ohm_m2": 33.6, "lowest_plasma_frequency_eV": 1.57, "highest_plasma_frequency_eV": 2.06, "resistivity_times_mean_free_path_along_best_axis_1e-16_ohm_m2": 29.9, "resistivity_times_mean_free_path_along_worst_axis_1e-16_ohm_m2": 43.0, "spin_polarisation_of_current_percent": 14}, "ground_state": {"method": "r²SCAN", "program": "dft", "energy_above_hull_meV_per_atom": 3, "magnetic_order": "ferromagnetic"}, "notes_on_the_results": {"notes": ["The plasma frequency is 2.06 eV at 11° from [10−1], 2.02 along b and 1.57 at 12° from [101], with a root mean square of 1.90.", "The resistivity times λ is 29.9 × 10⁻¹⁶ Ω m² at 13° from [10−1], 30.6 along b and 43.0 at 14° from [101], with a harmonic mean of 33.6.", "The mean plasma frequency is 1.43 eV for the majority spin and 1.25 eV for the minority spin, which add in squares. In these sums the two spins have 0.25 and 0.35 states per eV and atom, with root-mean-square velocities of 2.65 and 1.97 × 10⁵ m/s. With one relaxation time, the current's spin polarisation is 14%, in favour of the majority spin.", "The remaining notes are on the crystal's structure and ground state.", "DFT often gives a metal weak moments that the real one lacks, so this one's may not be real."]}, "run_times": {"this_property": ["r²SCAN single point with band energies, 5 runs (18 atoms, 240 k-points, spin-polarised): from 90 s (bands at 64 k-points) to 3.8 min (bands at 320 k-points) on 16 vCPUs (AMD EPYC), summing to 14 min.", "BoltzTraP2, band interpolation and Boltzmann transport, 3 runs (18 atoms, 17 bands): from 3 s (64 irreducible k-points) to 5 s (385 irreducible k-points) on 4 vCPUs (AMD EPYC), summing to 12 s.", "Together these used 3.7 vCPU-hours."]}}